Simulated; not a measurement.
{"formula": "TlRa2LaCu2O7", "space_group": "Pmm2", "property": "magnetic ordering temperature, exchange couplings and magnons", "method": {"name": "r²SCAN linear response, with a classical Monte Carlo", "program": "The DFT code and UppASD 6.0.2"}, "notes": ["The spins are turned slightly, with all the electrons free to relax, and the energy is mapped on E = −Σ J e·e over pairs of unit vectors, so a positive J favours parallel spins.", "The magnons are from linear spin-wave theory without anisotropy.", "The response leaves out the U with which the crystal was relaxed.", "The Curie–Weiss temperature is much rougher than an ordering temperature, and can have the wrong sign where couplings compete.", "A coupling's neighbours are the number of such pairs that an atom of its first site has, on average.", "With the same couplings, quantum spins S would have mean-field and Curie–Weiss temperatures (S + 1)/S times as large as these classical ones.", "The values leave out spin–orbit coupling.", "The remaining notes are on the crystal's structure and ground state.", "Nearly all the compounds of Ra from which the hull is built are copies of like elements' compounds, so a missing competing phase is likelier than usual.", "In our tests on ten oxides and oxychlorides of divalent Cu, the gap in r²SCAN with a U missed measured ones by 0.4 eV on average, and was from 1.0 too narrow to 0.4 too wide.", "r²SCAN+U can choose the wrong magnetic order, or give one to a crystal that really has none.", "Where Cu is beyond divalent, the gap and the moments can be false: r²SCAN with a U gave both to LaCuO₃, whose films are paramagnetic metals (Wang et al., arXiv:2504.07369, 2025)."], "caution": "Some of these results are doubtful; see the notes after them.", "structure": {"cell": {"a": 3.941, "b": 13.028, "c": 3.976}, "sites": [["Tl", "1a", 0, 0, 0], ["Ra", "2h", 0.5, 0.2036, 0.4377], ["La", "1d", 0.5, 0.5, 0.4384], ["Cu", "2g", 0, 0.366, 0.9379], ["O", "1c", 0.5, 0, 0.3068], ["O", "2g", 0, 0.1601, 0.9202], ["O", "2g", 0, 0.3798, 0.4379], ["O", "2h", 0.5, 0.3807, 0.9394]], "relaxed_in": "r²SCAN+U (U = 3 eV on Cu)", "starting_structure": "a guess, made by putting other elements into another crystal's structure, with its cell estimated from like compounds, by learned potentials and a fit to DFT's volumes"}, "values": {"neel_temperature_K": 187, "mean_field_temperature_K": 343, "curie_weiss_temperature_K": -321, "model_keeps_the_order": true, "magnon_bandwidth_meV": 411, "fastest_magnon_speed_km_per_s": 130, "slowest_magnon_speed_km_per_s": 6.2, "mean_spins_with_what_they_induce_μB": {"Cu": 0.63}, "chief_couplings": [{"pair": "Cu–Cu", "distance_Å": 3.49, "neighbours": 1, "spins": "opposed", "J_meV": -1.5}, {"pair": "Cu–Cu", "distance_Å": 3.94, "neighbours": 2, "spins": "opposed", "J_meV": -17.6}, {"pair": "Cu–Cu", "distance_Å": 3.98, "neighbours": 2, "spins": "opposed", "J_meV": -19.8}, {"pair": "Cu–Cu", "distance_Å": 5.6, "neighbours": 4, "spins": "parallel", "J_meV": 5.4}, {"pair": "Cu–Cu", "distance_Å": 7.88, "neighbours": 2, "spins": "parallel", "J_meV": -6.1}, {"pair": "Cu–Cu", "distance_Å": 7.95, "neighbours": 2, "spins": "parallel", "J_meV": -5.8}, {"pair": "Cu–Cu", "distance_Å": 9.54, "neighbours": 1, "spins": "opposed", "J_meV": -0.03}, {"pair": "Cu–Cu", "distance_Å": 9.54, "neighbours": 4, "spins": "parallel", "J_meV": 0.0}, {"pair": "Cu–Cu", "distance_Å": 11.2, "neighbours": 4, "spins": "parallel", "J_meV": 2.3}]}, "ground_state": {"method": "r²SCAN+U", "program": "dft", "energy_above_hull_meV_per_atom": 0, "magnetic_order": "antiferromagnetic"}, "notes_on_the_results": {"notes": ["In this calculation it is an insulator, with a gap of 0.43 eV. That is judged on a k-mesh, between whose points so narrow a gap may close.", "All of one atom's couplings add up to: Cu +88.8 meV. In such a sum each counts as positive where it favours this order. The model fades them out between 7 and 14 Å, and each sum is of the faded ones, though the chief couplings are given whole. In the model, parallel spins lie 86 meV per spin above this order, with the structure held.", "In the model this order is stable against every small turn, so no spiral, canting or other order lies lower.", "In one direction its order has next to no stiffness, since its layers or chains are hardly coupled or since couplings cancel, and a lone layer or chain of such spins never quite orders. So the Monte Carlo's figure is only an estimate: the temperature at which the order spreads across the finite sample that was simulated, or across one of its layers. Whether and where the real crystal orders would depend on its anisotropy and on quantum fluctuations, which are left out.", "The response is on a k-mesh of 72 points, with a smearing of 0.05 eV.", "On Cu, r²SCAN's magnons are probably too high, as Sr₂CuO₂Cl₂'s are by nearly half."]}, "run_times": {"this_property": ["r²SCAN single point (26 atoms, 36 k-points, spin-polarised, light settings): 3.0 min on 4 vCPUs (Intel Xeon).", "r²SCAN single point with exchange couplings (26 atoms, 72 k-points, spin-polarised): 3.0 min on 16 vCPUs (Intel Xeon).", "UppASD, classical Heisenberg Monte Carlo temperature scan with the model's ground state and spin waves (4 spins and 208 couplings per cell, supercells of some thousands of spins): 4.0 min on 2 vCPUs (AMD EPYC).", "Together these used 68 vCPU-minutes."]}}